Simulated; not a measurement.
{"formula": "RbMgCl3", "space_group": "P6_3/mmc", "property": "electric field gradients and quadrupole couplings", "method": {"name": "r²SCAN+rVV10", "program": "dft", "known_error": "In our tests on 74 crystals, 83 quadrupole couplings of various elements lay typically 10% from the measured ones, and within 25% four times in five, though small ones can be far off."}, "notes": ["The gradients are for atoms at rest. Vzz is the tensor's principal value of largest size. A coupling is the size of eQVzz/h, for the isotope's tabulated quadrupole moment Q (Stone, IAEA, INDC(NDS)-0833, 2021). A site's number counts its element's sites in the structure's order.", "The remaining notes are on the crystal's structure and ground state.", "The gap of a halide in r²SCAN+rVV10 is typically 25 to 35% too narrow, by our tests."], "structure": {"cell": {"a": 7.041, "c": 17.482}, "sites": [["Rb", "2b", 0, 0, 0.25], ["Rb", "4f", "1/3", "2/3", 0.0872], ["Mg", "2a", 0, 0, 0], ["Mg", "4f", "1/3", "2/3", 0.6608], ["Cl", "6h", 0.5063, 0.0126, 0.25], ["Cl", "12k", 0.166, 0.332, 0.5819]], "relaxed_in": "r²SCAN+rVV10", "starting_structure": "a measured one from the Crystallography Open Database"}, "values": {"sites": {"Rb1": {"Vzz_1e21_V_per_m2": 0.68, "asymmetry": 0.0, "isotope": "87Rb", "quadrupole_coupling_size_MHz": 2.21, "highest_NQR_line_MHz": 1.1}, "Rb2": {"Vzz_1e21_V_per_m2": 0.47, "asymmetry": 0.0, "isotope": "87Rb", "quadrupole_coupling_size_MHz": 1.51, "highest_NQR_line_MHz": 0.756}, "Mg1": {"Vzz_1e21_V_per_m2": 0.015, "asymmetry": 0.0, "isotope": "25Mg", "quadrupole_coupling_size_MHz": 0.074, "highest_NQR_line_MHz": 0.022}, "Mg2": {"Vzz_1e21_V_per_m2": -0.089, "asymmetry": 0.0, "isotope": "25Mg", "quadrupole_coupling_size_MHz": 0.429, "highest_NQR_line_MHz": 0.129}, "Cl1": {"Vzz_1e21_V_per_m2": -4.61, "asymmetry": 0.15, "Vzz_axis": "at right angles to c", "isotope": "35Cl", "quadrupole_coupling_size_MHz": 9.11, "highest_NQR_line_MHz": 4.57}, "Cl2": {"Vzz_1e21_V_per_m2": 7.92, "asymmetry": 0.03, "Vzz_axis": "towards a neighbouring Mg", "isotope": "35Cl", "quadrupole_coupling_size_MHz": 15.6, "highest_NQR_line_MHz": 7.82}}}, "ground_state": {"method": "r²SCAN+rVV10", "program": "dft", "energy_above_hull_meV_per_atom": 0, "magnetic_order": "none"}, "notes_on_the_results": {"notes": ["By Löwdin's projections, Cl1's p orbital along the axis of Vzz holds 1.96 electrons, and the two across it 1.90 each on average; Cl2's p orbital along the axis of Vzz holds 1.87 electrons, and the two across it 1.96 each on average. These counts move charge from anions to cations, so they compare only between sites with like neighbours, and to about 0.03 electron. In our tests an imbalance of under 0.2 electron followed the gradient poorly."]}, "run_times": {"this_property": ["r²SCAN+rVV10 single point with electric field gradients (30 atoms, 81 k-points): 13 s on 16 vCPUs (AMD EPYC).", "r²SCAN+rVV10 single point (30 atoms, 81 k-points): 18 s on 16 vCPUs (AMD EPYC).", "Together these used 8.3 vCPU-minutes."]}}